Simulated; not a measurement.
{"material": "amorphous Al₀.₅Hf₀.₅O₁.₅N₀.₁₇ on GaP", "family": "amorphous insulators on silicon, germanium and other cubic channels", "design": {"channel": "GaP", "host": "Hf", "guest": "Al", "share": 0.5, "nitrogen": 0.1}, "what": "one cell of amorphous Al₀.₅Hf₀.₅O₁.₅N₀.₁₇", "formula": "Al21Hf21N7O63", "method": "Quenched from the melt with the learned potential PET-MAD, which also gave the vibrations, and relaxed with its cell in r²SCAN (our DFT code). The gap with vibrations is from one snapshot, so its difference from the gap at rest is noisy. A gap is at Γ. It passes over one filled level for every 20 anions, and up to as many empty ones that are spread over fewer than ten atoms. The optical permittivity is from r²SCAN in VASP.", "check_against_measurements": {"summary": "This method failed its check, against internal photoemission from one group on 12 channels and photoemission from seven groups on silicon. Between channels, a change in the insulator's conduction edge over the channel's valence edge was 0.68 eV off (root mean square), where 0.5 was allowed and predicting no change gives 0.70. A change of insulator was 0.69 eV off for electrons, against 0.64, and 0.87 for holes, against 0.92. Without silica, both were about twice as far off as predicting no change. Against internal photoemission, the conduction edges of insulators other than silica lay 0.5 eV too low on silicon, on average, and 0.5 eV too high on germanium. Barriers for holes were 0.7 eV too high on average, and Al₂O₃'s and HfO₂'s on silicon 0.9 to 2.3 eV too high. Nine of the alloy channels weren't compared, SiGe among them. The channel's gap, which the barrier for electrons subtracts, is unchecked, as are the density, the permittivity and the bonds.", "properties": {}}, "caveats": ["By our own rule, a cell is partly crystallised if its cations' strongest Bragg peak is over half a perfect crystal's. Glassy ones have 0.15 to 0.4 of it, and some lie between.", "The hybrid's gaps of these glasses can miss those of real films by about 2 eV either way. Silica's is 9.9 eV against a measured 8.9 (Afanas'ev and Stesmans, 2000)."], "quench_ps": 14.1, "partly_crystallised": false, "density_g_cm3": 6.495, "optical_permittivity_zz": 3.667, "gap_ev": {"r2scan": 3.936, "hse06": 4.863, "dielectric_dependent_pbe0": 5.809, "dielectric_dependent_pbe0_with_vibrations": 5.652}, "cations": {"Al": {"anions_around": 4.429, "median_bond_angstrom": 1.819}, "Hf": {"anions_around": 6.19, "median_bond_angstrom": 2.114}}, "largest_force_left_ev_angstrom": 0.044, "structure_from_learned_potential": {"lattice_angstrom": [[11.166, 0.0, 0.0], [0.0, 11.166, 0.0], [0.0, 0.0, 11.166]], "sites_fractional": [["O", 0.5892, 0.1021, 0.4481], ["O", 0.0899, 0.6547, 0.338], ["O", 0.1974, 0.2904, 0.9423], ["O", 0.2884, 0.7233, 0.247], ["Al", 0.3923, 0.7768, 0.3648], ["Al", 0.7038, 0.503, 0.6901], ["Al", 0.1496, 0.0772, 0.1583], ["Hf", 0.3677, 0.5666, 0.8805], ["O", 0.0907, 0.7328, 0.1], ["O", 0.0555, 0.882, 0.4561], ["N", 0.3061, 0.5575, 0.5131], ["Hf", 0.4828, 0.5596, 0.5369], ["O", 0.9971, 0.1032, 0.1309], ["O", 0.0511, 0.0943, 0.889], ["O", 0.9071, 0.1042, 0.3599], ["Hf", 0.1035, 0.4394, 0.9232], ["Al", 0.4907, 0.3845, 0.0071], ["O", 0.8611, 0.6809, 0.0591], ["N", 0.1934, 0.9446, 0.2496], ["Al", 0.0821, 0.2856, 0.6437], ["O", 0.0369, 0.9578, 0.6781], ["Al", 0.8357, 0.4811, 0.4569], ["O", 0.265, 0.065, 0.5042], ["Al", 0.8362, 0.1568, 0.6745], ["O", 0.4125, 0.8605, 0.1145], ["O", 0.2019, 0.1944, 0.6964], ["Al", 0.3435, 0.3078, 0.2533], ["O", 0.89, 0.2944, 0.2512], ["O", 0.52, 0.5407, 0.9952], ["O", 0.5194, 0.6904, 0.4066], ["O", 0.8017, 0.1768, 0.0428], ["O", 0.2821, 0.9625, 0.7703], ["O", 0.7973, 0.0454, 0.5703], ["Al", 0.8546, 0.1467, 0.2062], ["O", 0.2034, 0.7626, 0.6834], ["O", 0.6994, 0.1222, 0.2413], ["N", 0.024, 0.5073, 0.1474], ["O", 0.599, 0.0749, 0.7364], ["O", 0.8507, 0.0675, 0.8061], ["Hf", 0.5686, 0.2891, 0.4776], ["Hf", 0.2313, 0.1384, 0.8698], ["Hf", 0.5347, 0.2606, 0.7687], ["O", 0.6572, 0.7458, 0.9145], ["Hf", 0.724, 0.9484, 0.8564], ["O", 0.2486, 0.4383, 0.2841], ["N", 0.4174, 0.636, 0.7206], ["O", 0.6295, 0.6856, 0.1537], ["O", 0.4764, 0.0776, 0.2139], ["Hf", 0.6271, 0.9742, 0.5745], ["O", 0.7647, 0.4372, 0.0756], ["Hf", 0.1885, 0.5722, 0.1744], ["Al", 0.9026, 0.263, 0.4191], ["Hf", 0.5548, 0.7549, 0.7468], ["O", 0.2702, 0.8163, 0.4573], ["O", 0.7555, 0.3324, 0.458], ["O", 0.7118, 0.8716, 0.4498], ["O", 0.8803, 0.8643, 0.9015], ["Hf", 0.9345, 0.6603, 0.229], ["Al", 0.2301, 0.8195, 0.8246], ["O", 0.2502, 0.5126, 0.021], ["Hf", 0.7007, 0.5971, 0.0138], ["Hf", 0.1519, 0.4894, 0.444], ["O", 0.4141, 0.1387, 0.8456], ["Al", 0.9583, 0.1677, 0.9909], ["O", 0.3846, 0.236, 0.396], ["O", 0.8446, 0.5143, 0.6188], ["O", 0.9764, 0.4095, 0.4349], ["Hf", 0.5897, 0.1665, 0.1051], ["O", 0.639, 0.0081, 0.0102], ["N", 0.4665, 0.3067, 0.143], ["O", 0.4303, 0.3854, 0.8561], ["Hf", 0.183, 0.92, 0.5899], ["Al", 0.9811, 0.5361, 0.7061], ["O", 0.5203, 0.4379, 0.4104], ["O", 0.7036, 0.8611, 0.7032], ["Al", 0.9123, 0.3936, 0.132], ["O", 0.0269, 0.3885, 0.7501], ["O", 0.4435, 0.2346, 0.6136], ["O", 0.18, 0.3249, 0.5216], ["Al", 0.4467, 0.996, 0.7759], ["Al", 0.2972, 0.2171, 0.5494], ["Hf", 0.7821, 0.3338, 0.9173], ["Al", 0.2408, 0.6102, 0.6552], ["Al", 0.59, 0.0131, 0.3093], ["Al", 0.1558, 0.8075, 0.3466], ["O", 0.4774, 0.8938, 0.6452], ["O", 0.2162, 0.5228, 0.7913], ["O", 0.9913, 0.6052, 0.8536], ["Hf", 0.5712, 0.845, 0.0634], ["Al", 0.9791, 0.7366, 0.9562], ["O", 0.6068, 0.2787, 0.9493], ["O", 0.9507, 0.221, 0.5824], ["Hf", 0.8887, 0.9436, 0.4348], ["N", 0.9558, 0.331, 0.9784], ["N", 0.8041, 0.596, 0.3449], ["O", 0.0858, 0.5743, 0.5963], ["O", 0.4605, 0.9217, 0.3712], ["Al", 0.9903, 0.9601, 0.827], ["O", 0.5086, 0.8896, 0.8734], ["O", 0.6453, 0.8905, 0.2251], ["O", 0.2268, 0.024, 0.0261], ["O", 0.3053, 0.7394, 0.9354], ["Hf", 0.2406, 0.8494, 0.0867], ["O", 0.5854, 0.4048, 0.6373], ["O", 0.878, 0.8272, 0.2944], ["Hf", 0.3317, 0.0501, 0.3323], ["Hf", 0.6833, 0.7354, 0.3251], ["O", 0.6368, 0.6338, 0.6336], ["O", 0.0956, 0.8474, 0.9002], ["O", 0.743, 0.2697, 0.7468], ["O", 0.2407, 0.1833, 0.2279], ["O", 0.7297, 0.4972, 0.8463]]}, "structure_after_r2scan": {"lattice_angstrom": [[11.146, 0.067, 0.051], [0.067, 11.199, -0.094], [0.051, -0.094, 11.105]], "sites_fractional": [["O", 0.5899, 0.1011, 0.4497], ["O", 0.0903, 0.6527, 0.3365], ["O", 0.1958, 0.2923, 0.946], ["O", 0.2877, 0.723, 0.2453], ["Al", 0.3936, 0.7786, 0.3606], ["Al", 0.703, 0.5019, 0.6882], ["Al", 0.1476, 0.0764, 0.1605], ["Hf", 0.3689, 0.5663, 0.8791], ["O", 0.0899, 0.7342, 0.1001], ["O", 0.0556, 0.8808, 0.4562], ["N", 0.3058, 0.5532, 0.5156], ["Hf", 0.4824, 0.5591, 0.5343], ["O", 0.9953, 0.1016, 0.1301], ["O", 0.0521, 0.0924, 0.8892], ["O", 0.9072, 0.1048, 0.36], ["Hf", 0.1014, 0.442, 0.9293], ["Al", 0.4884, 0.3849, 0.0079], ["O", 0.8593, 0.6835, 0.0587], ["N", 0.1924, 0.9457, 0.2519], ["Al", 0.0816, 0.2856, 0.6458], ["O", 0.0355, 0.9567, 0.6771], ["Al", 0.836, 0.4828, 0.4552], ["O", 0.2663, 0.0638, 0.5054], ["Al", 0.8378, 0.1557, 0.6737], ["O", 0.4126, 0.8598, 0.1194], ["O", 0.2015, 0.1947, 0.6984], ["Al", 0.3417, 0.3055, 0.2542], ["O", 0.8917, 0.2955, 0.2507], ["O", 0.5207, 0.5391, 0.9952], ["O", 0.5185, 0.6902, 0.4046], ["O", 0.7994, 0.1789, 0.0443], ["O", 0.2819, 0.9628, 0.7713], ["O", 0.7968, 0.0442, 0.5707], ["Al", 0.8538, 0.1482, 0.207], ["O", 0.2044, 0.7629, 0.6829], ["O", 0.6989, 0.1259, 0.2441], ["N", 0.0277, 0.5062, 0.1353], ["O", 0.5985, 0.0729, 0.7377], ["O", 0.8508, 0.0692, 0.8068], ["Hf", 0.5698, 0.2892, 0.4769], ["Hf", 0.2307, 0.1399, 0.8726], ["Hf", 0.5348, 0.2595, 0.7686], ["O", 0.6556, 0.744, 0.9138], ["Hf", 0.7239, 0.9513, 0.8549], ["O", 0.247, 0.4371, 0.284], ["N", 0.4188, 0.6356, 0.7201], ["O", 0.6255, 0.687, 0.1534], ["O", 0.4784, 0.0786, 0.2132], ["Hf", 0.6265, 0.9724, 0.5737], ["O", 0.7656, 0.4394, 0.0755], ["Hf", 0.1915, 0.5709, 0.1754], ["Al", 0.9038, 0.2638, 0.4193], ["Hf", 0.5557, 0.7547, 0.7465], ["O", 0.2715, 0.815, 0.4561], ["O", 0.7562, 0.3343, 0.4574], ["O", 0.7147, 0.8688, 0.45], ["O", 0.8794, 0.8662, 0.902], ["Hf", 0.9361, 0.662, 0.2267], ["Al", 0.2309, 0.8209, 0.8246], ["O", 0.2547, 0.5133, 0.0214], ["Hf", 0.7001, 0.5971, 0.0135], ["Hf", 0.1523, 0.4872, 0.4465], ["O", 0.4137, 0.1391, 0.847], ["Al", 0.9561, 0.1663, 0.9906], ["O", 0.383, 0.234, 0.3965], ["O", 0.8451, 0.5146, 0.6185], ["O", 0.9773, 0.4096, 0.4342], ["Hf", 0.592, 0.1683, 0.1051], ["O", 0.6386, 0.0086, 0.011], ["N", 0.4641, 0.3059, 0.1426], ["O", 0.4294, 0.3844, 0.8561], ["Hf", 0.1844, 0.9194, 0.5901], ["Al", 0.9796, 0.5368, 0.7083], ["O", 0.5193, 0.4347, 0.4075], ["O", 0.7041, 0.8596, 0.7025], ["Al", 0.9128, 0.3938, 0.1315], ["O", 0.0253, 0.3903, 0.7522], ["O", 0.4432, 0.2348, 0.6139], ["O", 0.1803, 0.3241, 0.5238], ["Al", 0.4459, 0.9958, 0.7771], ["Al", 0.2975, 0.2155, 0.5515], ["Hf", 0.7823, 0.3345, 0.9161], ["Al", 0.2398, 0.6093, 0.6578], ["Al", 0.591, 0.015, 0.308], ["Al", 0.1565, 0.8063, 0.3459], ["O", 0.4773, 0.8929, 0.6453], ["O", 0.2166, 0.5231, 0.7932], ["O", 0.9894, 0.6074, 0.8554], ["Hf", 0.571, 0.8468, 0.0633], ["Al", 0.9784, 0.7392, 0.9572], ["O", 0.6072, 0.2799, 0.9497], ["O", 0.9515, 0.2209, 0.5821], ["Hf", 0.8897, 0.944, 0.4333], ["N", 0.955, 0.3284, 0.9771], ["N", 0.8052, 0.5962, 0.3411], ["O", 0.0853, 0.5746, 0.599], ["O", 0.4616, 0.9223, 0.3707], ["Al", 0.9902, 0.9591, 0.8272], ["O", 0.508, 0.8909, 0.8743], ["O", 0.6496, 0.8916, 0.2247], ["O", 0.2277, 0.0236, 0.0275], ["O", 0.3067, 0.7414, 0.935], ["Hf", 0.2407, 0.8494, 0.0868], ["O", 0.5851, 0.404, 0.6363], ["O", 0.8813, 0.8276, 0.291], ["Hf", 0.3322, 0.0513, 0.3316], ["Hf", 0.6816, 0.7348, 0.3237], ["O", 0.637, 0.6322, 0.6296], ["O", 0.0947, 0.8476, 0.9001], ["O", 0.741, 0.2679, 0.7445], ["O", 0.238, 0.183, 0.2297], ["O", 0.7295, 0.4966, 0.8448]]}, "run_times": ["r²SCAN and HSE06 on the channel's crystal in our DFT code (8 atoms): 15 s on 16 vCPUs (AMD EPYC).", "melt, quench and vibrations of the glass with PET-MAD, 6 runs (112 atoms): 1,191 to 1,265 s each on 4 vCPUs (Intel Xeon).", "r²SCAN relaxation of the glass in our DFT code, 6 runs (112 atoms): 150 to 450 s each on 16 vCPUs (AMD EPYC).", "levels of the glass in our DFT code, once with HSE06 and twice with dielectric-dependent PBE0, 6 runs (112 atoms): 351 to 1,227 s each on 16 vCPUs (AMD EPYC, Intel Xeon).", "melt and quench of the insulator on the channel with PET-MAD, 10 runs (227 atoms): 668 to 1,456 s each on 16 vCPUs (AMD EPYC, Intel Xeon).", "r²SCAN relaxation of the stack in our DFT code, 10 runs (227 atoms): 194 to 784 s each on 16 vCPUs (AMD EPYC, Intel Xeon)."]}